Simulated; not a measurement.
{"formula": "ScTaO4", "space_group": "Pnc2", "property": "point defect", "of": {"defect": "interstitial Ta"}, "method": {"name": "DD-RSH-CAM supercell at one k-point, with the atoms held where r²SCAN left them after a search in PBEsol, and corrected for its size", "program": "VASP 6.6.1, with our DFT code for the band gap and the permittivities, and pydefect 0.10.1 for the correction"}, "notes": ["Charges from +5 to −1 were calculated, in a supercell of 96 atoms whose images lie 11.1 Å apart. There, at one mean-value k-point, away from Γ, VASP relaxed 18 defect structures with PBEsol, and then, with r²SCAN, the best at each charge that the defect held. A relaxation stops, often at its first step in the second functional, once it is predicted to gain under 4 meV more in the first or 8 meV in the second, and that gain is counted. One that runs out of steps may have up to 50 meV left. The size correction (after Kumagai and Oba) uses a static permittivity of 21 to 27 by axis.", "Each charge's spin was chosen at a k-point that splits degenerate levels, and in PBEsol unless another came close there, so a higher one may be the true one. Only its likeliest places were calculated, so a lower one may have been missed. Only the nearest neighbours are listed, so longer bonds may be left out.", "The remaining notes are on the crystal's structure and ground state.", "In a wide-gap oxide of Ti, V, Nb, Ta, Mo or W, the gap in r²SCAN is typically 0 to 15% below the measured edge of absorption, by our tests."], "caution": "Some of these results are doubtful; see the notes after them.", "structure": {"cell": {"a": 5.141, "b": 4.781, "c": 5.686}, "sites": [["Sc", "2a", 0, 0, 0], ["Ta", "2b", 0.5, 0, 0.354], ["O", "4c", 0.1862, 0.212, 0.2857], ["O", "4c", 0.342, 0.738, 0.5638]], "relaxed_in": "r²SCAN", "starting_structure": "a calculated one from the Alexandria database"}, "values": {"host_band_gap_eV": 6.36, "stable_charges": [5, 4, 3, 2, 1, 0, -1], "transition_levels": [{"charges": "+5/+4", "above_valence_band_eV": 4.06, "below_conduction_band_eV": 2.29}, {"charges": "+4/+3", "above_valence_band_eV": 4.21, "below_conduction_band_eV": 2.15}, {"charges": "+3/+2", "above_valence_band_eV": 4.7, "below_conduction_band_eV": 1.65}, {"charges": "+2/+1", "above_valence_band_eV": 4.97, "below_conduction_band_eV": 1.39}, {"charges": "+1/0", "above_valence_band_eV": 5.08, "below_conduction_band_eV": 1.28}, {"charges": "0/-1", "above_valence_band_eV": 5.59, "below_conduction_band_eV": 0.77}]}, "ground_state": {"method": "r²SCAN", "program": "our DFT code", "energy_above_hull_meV_per_atom": 17, "magnetic_order": "none"}, "notes_on_the_results": {"notes": ["VASP then ran DD-RSH-CAM on seven of the defect's structures and on the perfect cell, with the atoms held. Those are the states that were stable in r²SCAN or might become so, with any other spin that lay lowest in PBEsol but that neither of the two could hold, and the hybrid hasn't tested any other charge. The valence-band top is the perfect cell's highest level, moved by r²SCAN's step from its k-point to the true top, and the gap of 6.4 eV is DD-RSH-CAM's by our DFT code. These values leave out spin–orbit coupling, which narrows the ground state's gap by 0.02 eV. DD-RSH-CAM's share of exact exchange falls from 100% at short range to 21% at long range, which is the inverse of the crystal's electronic permittivity, and is half way between at 0.3 Å. Where a band edge is made of d levels whose shell isn't full, DD-RSH-CAM's gap can be far too wide: by 1 to 3 eV in the monoxides from MnO to NiO (Liu et al., 2020, J. Phys.: Condens. Matter 32, 015502). In our tests it is 0.7 eV too wide in TiO₂, whose shell is empty, and in LiCoO₂, whose cobalt has no moment, it is 6.5 eV where HSE06 gives 4.2.", "As the Fermi level rises through the gap, the defect's charge goes from +5 to +4, then +3, then +2, then +1, then 0, then −1. (+5/+4) lies 4.06 eV above the valence-band top and 2.29 eV below the conduction-band bottom. (+4/+3) lies 4.21 eV above the valence-band top and 2.15 eV below the conduction-band bottom. (+3/+2) lies 4.70 eV above the valence-band top and 1.65 eV below the conduction-band bottom. (+2/+1) lies 4.97 eV above the valence-band top and 1.39 eV below the conduction-band bottom. (+1/0) lies 5.08 eV above the valence-band top and 1.28 eV below the conduction-band bottom. (0/−1) lies 5.59 eV above the valence-band top and 0.77 eV below the conduction-band bottom.", "Counting from the valence-band top, the study from r²SCAN's energies, in HSE06's gap of 5.2 eV, has (+5/+4) at 3.47 eV; (+4/+3) at 3.55 eV; (+3/+2) at 3.96 eV; (+2/+1) at 4.17 eV; (+1/0) at 4.33 eV; (0/−1) at 4.60 eV. That puts (+5/+4) 1.77 eV, (+4/+3) 1.70 eV, (+3/+2) 1.28 eV, (+2/+1) 1.07 eV, (+1/0) 0.91 eV and (0/−1) 0.64 eV below HSE06's conduction-band bottom.", "At a charge of +3, it has 6 O at 1.95 to 2.16 Å. At a charge of +2, with one unpaired electron and 62% of the atoms' spin on one Ta, it has 6 O at 2.02 to 2.17 Å. At a charge of +4, with one unpaired electron and 65% of the atoms' spin on one Ta, it has 6 O at 1.99 to 2.05 Å. At a charge of +1, with two unpaired electrons and 47% of the atoms' spin on one Ta, it has 6 O at 2.09 to 2.16 Å. At a charge of +5, it has 6 O at 1.93 to 2.00 Å.", "At a charge of +5, DD-RSH-CAM leaves a force of 0.9 eV/Å, net of any in the perfect cell, on an atom, so that state might gain up to some tenths of an eV by relaxing.", "Where Ta has a partly filled d or f shell, its levels are less sure, since its structures and spins come from semilocal functionals, and a hybrid too can misplace such a shell. At a charge of +5 the correction for the cell's size is 2.6 eV. It takes the charge as a point, and hasn't been tested here at so high a charge, so what rests on that state is less sure than usual.", "The charges +4 and +1 are stable by 0.08 eV at most, which is within this method's error, so they may not all be stable.", "The remaining notes are on the crystal's structure and ground state.", "The crystal lies 17 meV per atom above another structure of this formula, one from the Materials Project in space group P2/c."], "on_the_method": {"known_error": "This sort of defect wasn't checked systematically, but donors' levels deeper than 0.1 eV were 0.4 eV from measured ones on average, and anion vacancies' 0.2 eV."}}, "run_times": {"this_property": ["Our DFT code, r²SCAN DFPT permittivity and Born charges with their ground state (12 atoms, 72 k-points, further k-points of its own for the field's response): 8 s on 16 vCPUs (AMD EPYC).", "Our DFT code, RPA@r²SCAN dielectric matrix at one q-point with its ground state (12 atoms, 4 k-points, 1,254 empty bands, 150 eV screening cutoff): 62 s on 16 vCPUs (Intel Xeon).", "Our DFT code, DD-RSH-CAM single point (12 atoms, 36 k-points): 36 s on 16 vCPUs (Intel Xeon).", "Our DFT code, DD-RSH-CAM's screened stand-in single point with band energies (12 atoms, 36 k-points, bands at 1 k-point): 32 s on 16 vCPUs (Intel Xeon).", "Our DFT code, r²SCAN single point (12 atoms, 72 k-points): 10 s on 4 vCPUs (AMD EPYC).", "Our DFT code, HSE06 single point with band energies (12 atoms, 36 k-points, bands at 1 k-point): 24 s on 16 vCPUs (AMD EPYC).", "Our DFT code, r²SCAN single point with band energies (12 atoms, 128 k-points, bands at 4 k-points): 13 s on 4 vCPUs (AMD EPYC).", "Our DFT code, r²SCAN DFPT Γ-point phonons, permittivity and Born charges with their ground state (12 atoms, 72 k-points, further k-points of its own for the field's response): 25 s on 16 vCPUs (AMD EPYC).", "pydefect, finite-size charge corrections, 29 runs: 2 to 4 s each on 4 vCPUs, summing to 73 s.", "Its runs, timed or not, include those on the perfect crystal, and the semilocal search for the defect's structures."]}}